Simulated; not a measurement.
{"formula": "IrPd3Pt12", "space_group": "P4/mmm", "property": "electric field gradients and quadrupole couplings", "method": {"name": "r²SCAN", "program": "our DFT code", "known_error": "These runs use's own PAW data, which differ from the ground state's."}, "notes": ["The gradients are for atoms at rest. Vzz is the tensor's principal value of largest size. A coupling is the size of eQVzz/h, for the isotope's tabulated quadrupole moment Q (Stone, IAEA, INDC(NDS)-0833, 2021). A site's number counts its element's sites in the structure's order.", "Spin–orbit coupling is left out, which can move the gradients at and beside Ir and Pt. In our tests it moved some heavy elements' by next to nothing, and Bi's in Bi₂Se₃ by over half."], "caution": "Some of these results are doubtful; see the notes after them.", "values": {"sites": {"Ir": {"Vzz_1e21_V_per_m2": 2.21, "asymmetry": 0.0, "Vzz_axis": "along c", "isotope": "191Ir", "quadrupole_coupling_size_MHz": 43.6, "highest_NQR_line_MHz": 21.8}, "Pd1": {"Vzz_1e21_V_per_m2": -0.97, "asymmetry": 0.0, "isotope": "105Pd", "quadrupole_coupling_size_MHz": 15.4, "highest_NQR_line_MHz": 4.63}, "Pd2": {"Vzz_1e21_V_per_m2": -0.17, "asymmetry": 0.0, "isotope": "105Pd", "quadrupole_coupling_size_MHz": 2.79, "highest_NQR_line_MHz": 0.837}, "Pt1": {"Vzz_1e21_V_per_m2": null}, "Pt2": {"Vzz_1e21_V_per_m2": 2.36, "asymmetry": 0.0}, "Pt3": {"Vzz_1e21_V_per_m2": 1.2, "asymmetry": 0.0}, "Pt4": {"Vzz_1e21_V_per_m2": -1.2, "asymmetry": 0.13}, "Pt5": {"Vzz_1e21_V_per_m2": 2.58, "asymmetry": 0.07}}}, "structure": {"cell": {"a": 3.926, "c": 15.697}, "sites": [["Ir", "1a", 0, 0, 0], ["Pd", "1b", 0, 0, 0.5], ["Pd", "2g", 0, 0, 0.2476], ["Pt", "1c", 0.5, 0.5, 0], ["Pt", "1d", 0.5, 0.5, 0.5], ["Pt", "2h", 0.5, 0.5, 0.2501], ["Pt", "4i", 0, 0.5, 0.1231], ["Pt", "4i", 0, 0.5, 0.3745]], "relaxed_in": "r²SCAN", "starting_structure": "a calculated one from the Alexandria database"}, "ground_state": {"method": "r²SCAN", "program": "our DFT code", "energy_above_hull_meV_per_atom": 21, "magnetic_order": "none"}, "notes_on_the_results": {"notes": ["In 10²¹ V/m², Vzz comes out as −2.05 (asymmetry 0.00) at Pt1. That isn't given as a value, since it changes much with the k-points.", "At Ir, a coarser mesh of k-points changes the gradient by 9%.", "By Löwdin's projections in our DFT code, Ir's d orbitals hold 7.88 electrons, and dxy + dx²−y² − (dxz + dyz)/2 − dz² is +0.05, with z along the axis of Vzz. These counts move charge from anions to cations, so they compare only between sites with like neighbours, and to about 0.03 electron. A positive imbalance makes Vzz more positive, but uneven p orbitals, which aren't counted, often outweigh it.", "The gradient at Pd1, Pd2, Pt2, Pt3, Pt4 and Pt5 is what is left of large parts that cancel. In our repeats of gradients over 0.3 × 10²¹ V/m² that passed our other checks, our DFT code's and VASP's sizes differed by over a quarter at 3 of 36 sites of Pd.", "The gradient at Ir is less sure than the known error says.", "At Pd1, Pd2, Pt2, Pt3, Pt4 and Pt5, a coarser mesh of k-points may change the gradient by up to a quarter, or by 0.04 × 10²¹ V/m² where it is small.", "We haven't compared a gradient at Pt2, Pt3, Pt4 and Pt5 with measurement, so the known error doesn't cover it."]}, "run_times": {"this_property": ["Our DFT code, r²SCAN single point with electric field gradients (16 atoms, 768 k-points): 74 s on 4 vCPUs (Intel Xeon).", "Our DFT code, r²SCAN single point with electric field gradients on a coarser k-mesh as a check (16 atoms, 392 k-points): 53 s on 4 vCPUs (Intel Xeon).", "Our DFT code, r²SCAN single point (16 atoms, 864 k-points): 19 s on 16 vCPUs (AMD EPYC).", "Together these used 14 vCPU-minutes."]}}